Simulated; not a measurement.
{"formula": "Li4CuH5", "space_group": "R-3m", "property": "electric field gradients and quadrupole couplings", "method": {"name": "r²SCAN", "program": "dft", "known_error": "In our tests on 74 crystals, 83 quadrupole couplings of various elements lay typically 10% from the measured ones, and within 25% four times in five, though small ones can be far off."}, "notes": ["The gradients are for atoms at rest. Vzz is the tensor's principal value of largest size. A coupling is the size of eQVzz/h, for the isotope's tabulated quadrupole moment Q (Stone, IAEA, INDC(NDS)-0833, 2021). A site's number counts its element's sites in the structure's order.", "Our tests had no ²H.", "The remaining notes are on the crystal's structure and ground state.", "The gap in r²SCAN is typically 20 to 30% too narrow, by our tests."], "structure": {"cell": {"a": 2.789, "c": 34.445}, "sites": [["Li", "6c", 0, 0, 0.2003], ["Li", "6c", 0, 0, 0.3991], ["Cu", "3a", 0, 0, 0], ["H", "3b", 0, 0, 0.5], ["H", "6c", 0, 0, 0.0993], ["H", "6c", 0, 0, 0.3034]], "relaxed_in": "r²SCAN", "starting_structure": "a calculated one from the Alexandria database"}, "values": {"sites": {"Li1": {"Vzz_1e21_V_per_m2": -0.007, "asymmetry": 0.0, "isotope": "7Li", "quadrupole_coupling_size_MHz": 0.0071, "highest_NQR_line_MHz": 0.0036}, "Li2": {"Vzz_1e21_V_per_m2": -0.032, "asymmetry": 0.0, "isotope": "7Li", "quadrupole_coupling_size_MHz": 0.031, "highest_NQR_line_MHz": 0.015}, "Cu": {"Vzz_1e21_V_per_m2": 1.82, "asymmetry": 0.0, "Vzz_axis": "along c", "isotope": "63Cu", "quadrupole_coupling_size_MHz": 9.67, "highest_NQR_line_MHz": 4.84}, "H1": {"Vzz_1e21_V_per_m2": 0.009, "asymmetry": 0.0, "isotope": "2H", "quadrupole_coupling_size_MHz": 0.0006, "highest_NQR_line_MHz": 0.0005}, "H2": {"Vzz_1e21_V_per_m2": 0.0}, "H3": {"Vzz_1e21_V_per_m2": 0.036, "asymmetry": 0.0, "isotope": "2H", "quadrupole_coupling_size_MHz": 0.0025, "highest_NQR_line_MHz": 0.0019}}}, "ground_state": {"method": "r²SCAN", "program": "dft", "energy_above_hull_meV_per_atom": 62, "magnetic_order": "none"}, "notes_on_the_results": {"notes": ["By Löwdin's projections, Cu's d orbitals hold 9.83 electrons, and dxy + dx²−y² − (dxz + dyz)/2 − dz² is +0.01, with z along the axis of Vzz. These counts move charge from anions to cations, so they compare only between sites with like neighbours, and to about 0.03 electron. A positive imbalance makes Vzz more positive, but uneven p orbitals, which aren't counted, often outweigh it.", "At H2, Vzz is under 0.005 in size, and is counted as zero."]}, "run_times": {"this_property": ["r²SCAN single point with electric field gradients (10 atoms, 675 k-points): 8 s on 4 vCPUs (Intel Xeon).", "r²SCAN single point (10 atoms, 675 k-points): 9 s on 4 vCPUs (Intel Xeon).", "Together these used 68 vCPU-seconds."]}}